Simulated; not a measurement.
{"film": "amorphous InGaZnO₄ (cooled at 3 K/ps)", "defect": "one added H", "method": "Plane-wave PAW DFT in VASP 6.6.1, with the potentials In_d, Ga_d_GW, Zn, O and H, at 450 eV, in a periodic amorphous cell of about 72 metal atoms, made self-consistent at the one k-point (¼, ¼, ¼). Each run begins with a rough one in PBEsol, which in a charged cell gives a BRMIX warning, as it starts from neutral atoms. Every run is a single point at a structure that r²SCAN relaxed in our DFT code, in a cell that a learned potential had quenched. A defect's structure is a minimum from a search about one site. It needn't be the lowest there, nor its charge the stable one. The cell has one defect for about 100 O, and a uniform background cancels any charge. Its O are matched to the perfect film's by the least movement, which also names any vacant site, and a distance from the defect is from the nearest of that site and its H. r²SCAN and LAK are meta-GGAs, and HSE06 is a screened hybrid. A quadrupole coupling, as NMR sees it, is C_Q = eQV_zz/h, where V_zz is the largest principal value in size of the electric field gradient at the nucleus, with the atoms at rest and no spin. η is that tensor's asymmetry, from 0 to 1, and near 1 the sign of C_Q means little. Q is 2.85783 for ²H, −25.58 for ¹⁷O, 772 for ¹¹⁵In, 107 for ⁷¹Ga and 122 for ⁶⁷Zn, in mb (Pyykkö, Mol. Phys. 116, 1328, 2018), the last good to 8%. The cores are frozen, so their polarisation is left out. The atoms described are any H, any hydroxyl's O, the nearest metal to any H on metal and, where electrons are trapped, the nearby metal or pair of metals whose spheres gain most s electrons in r²SCAN. Beside an H, those must also match the metals that hold the electrons in our DFT code. If that leaves no O or no metal, the most changed one is added, which is that within 4 Å whose 1s level the defect moves most, up or down. In, Ga and Zn count as bonded to O within 2.65, 2.35 and 2.5 Å, and to H within 2.45, 2.2 and 2.25, and H to O within 1.3.", "film's_making": "The film is modelled by 8 cubic, periodic and stoichiometric cells of 168 atoms, with no surface and no hydrogen of their own. A learned potential cooled each from a melt, at 3 K/ps from 1,900 to 700 K, at no pressure. r²SCAN relaxed the cells to zero pressure, though a cube keeps a shear stress of about 1 GPa, and aged them: it put a vacancy (neutral, and +2) or a proton at each O, or a hydride beside each metal atom, relaxed, undid that and relaxed again, and kept any form that was over 0.04 eV lower with no O–O or metal–metal bond. A wider search can still find lower ones. A sputtered or ALD film isn't made so, and its structure may differ.", "known_errors": "Against PySCF's r²SCAN with all electrons in 11 small molecules, the gradients at In, Ga and Zn were on average 10 to 12% too small with the usual potentials, and 2 to 4% with semicore ones, which free the next s and p shells. With either they were about 4% too small at O, and 3% too large at H. In four cells of amorphous InGaZnO₄, semicore potentials raised In's by 10%, Ga's by 9% and Zn's by 4%. No value here is corrected for that. In five defects' cells with the usual potentials, a cutoff of 600 eV or four k-points moved an element's in r²SCAN by under 1% on average. No larger cell was tried, and no second code has repeated a film.", "lab_check": "Against seven measured couplings of Zn, Ga and O in crystalline oxides and hydroxides, r²SCAN's median miss was 20%, which misses our bar of 15%, LAK's 20% and HSE06's 18%. r²SCAN's were 20 to 26% too small at three Ga, 43% at the one Zn, and up to 17% too large at three O. With semicore potentials, which we tried afterwards, its median miss was 18%. We found none at In or H, or in a film.", "series": "Quadrupole couplings: added H atoms in amorphous InGaZnO₄ (cooled at 3 K/ps)", "cell": {"name": "cell 7, site 75", "atoms_with_no_defect": "In24 Ga24 Zn24 O96", "side_Å": 12.9, "film's_density_g/cm³": 5.88}, "charge": "+1", "hydrogen_is": "a hydroxyl", "atoms_within_4_Å_of_the_defect_or_described_below,_by_their_numbers_in_this_cell,_xyz_in_Å": "H 168: 0.00 0.00 0.00; O 146: 0.38 -0.50 0.79; O 161: -0.46 0.85 -1.38; Zn 64: 1.12 1.09 1.78; Zn 66: 1.43 -1.97 -0.13; In 13: -1.36 -1.18 1.93; O 145: -2.29 -1.36 -0.06; Zn 58: -2.12 -0.12 -1.61; In 21: 1.39 0.78 -2.43; O 115: 2.34 -0.94 -1.53; O 84: 2.87 0.98 0.91; O 144: 0.18 -2.78 -1.52; O 75: -1.44 0.70 2.83; O 125: 0.39 2.90 1.61; Zn 69: -0.99 2.67 -1.99; O 132: -1.01 -3.24 1.43; Zn 50: 3.80 0.02 -0.47; In 20: -1.60 -3.44 -0.58; O 139: -1.99 -1.20 -3.23", "nuclei": [{"nucleus": "²H of atom 168", "is": "a hydroxyl's H", "neighbours_(and_how_many_O_each_metal_has)": "nearest O at 1.004 and 1.68 Å; its O has Zn at 2.01 Å (4 O), Zn at 2.03 Å (4 O), In at 2.19 Å (6 O)", "C_Q_MHz": {"r²SCAN": 0.184, "LAK": 0.182, "HSE06": 0.184}, "η": {"r²SCAN": 0.02, "LAK": 0.02, "HSE06": 0.02}}, {"nucleus": "¹⁷O of atom 146", "is": "a hydroxyl's O", "neighbours_(and_how_many_O_each_metal_has)": "Zn at 2.01 Å (4 O), Zn at 2.03 Å (4 O), In at 2.19 Å (6 O); H at 1.004 Å", "from_the_defect_Å": 1.0, "in_the_perfect_film": "Zn at 1.94 Å (4 O), Zn at 1.95 Å (4 O), Zn at 2.01 Å (4 O), In at 2.11 Å (6 O)", "moved_from_there_Å": 0.66, "in_the_perfect_film_in_r²SCAN": {"C_Q_MHz": -1.86, "η": 0.53}, "C_Q_MHz": {"r²SCAN": -4.14, "LAK": -4.48, "HSE06": -4.15}, "η": {"r²SCAN": 0.57, "LAK": 0.51, "HSE06": 0.55}}, {"nucleus": "¹¹⁵In of atom 21", "is": "the most changed metal within 4 Å", "neighbours": "O at 2.03, 2.13, 2.16, 2.22 and 2.29 Å; nearest metal Zn at 3.07 Å", "from_the_defect_Å": 2.91, "in_the_perfect_film": "O at 2.01, 2.09, 2.17, 2.25 and 2.35 Å; nearest metal Zn at 3.06 Å", "moved_from_there_Å": 0.07, "in_the_perfect_film_in_r²SCAN": {"C_Q_MHz": -321, "η": 0.52}, "C_Q_MHz": {"r²SCAN": -263, "LAK": -257, "HSE06": -279}, "η": {"r²SCAN": 0.62, "LAK": 0.62, "HSE06": 0.61}}], "other_atoms_within_4_Å": {"columns": "the atom (and its neighbours), its distance from the defect in Å, C_Q in MHz in the perfect film in r²SCAN, the same here in r²SCAN, LAK and HSE06, and η here in r²SCAN", "rows": ["O 161 (InZn2) 1.68 4.31 -3.49 -3.33 -3.67 0.87", "Zn 64 (4 O) 2.37 -18.8 -12.6 -12.8 -12.9 0.36", "Zn 66 (4 O) 2.44 17.8 -16.6 -17.0 -17.4 0.51", "In 13 (6 O) 2.64 188 -162 -161 -171 0.83", "O 145 (In2GaZn) 2.66 -2.41 -2.61 -2.54 -2.70 0.11", "Zn 58 (4 O) 2.67 23.2 20.1 20.4 20.4 0.38", "O 115 (In2Zn2) 2.95 2.80 2.76 2.68 2.82 0.48", "O 84 (GaZn2) 3.16 5.41 5.51 5.14 5.69 0.29", "O 144 (In2Zn2) 3.17 2.63 2.92 2.71 3.12 0.12", "O 75 (In3) 3.25 4.72 4.69 4.32 4.93 0.83", "O 125 (GaZn2) 3.34 5.23 5.09 4.68 5.29 0.40", "Zn 69 (4 O) 3.47 -17.4 -16.9 -17.1 -17.6 0.18", "O 132 (In2Ga) 3.69 -3.91 3.88 3.68 4.06 0.88", "Zn 50 (5 O, was 4 O) 3.83 22.7 -22.2 -22.7 -23.3 0.64", "In 20 (6 O) 3.84 244 248 247 260 0.24", "O 139 (InGaZn) 3.98 5.62 5.58 5.19 5.77 0.57"]}, "run_times": ["r²SCAN ground state, with core levels and field gradients, in VASP, 2 runs (168 to 169 atoms): 714 to 1,044 s each on 16 vCPUs (AMD EPYC, Intel Xeon).", "LAK ground state, with core levels and field gradients, in VASP (169 atoms): 855 s on 16 vCPUs (Intel Xeon).", "HSE06 ground state, with core levels and field gradients, in VASP (169 atoms): 3,895 s on 16 vCPUs (AMD EPYC)."]}